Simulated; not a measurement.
{"formula": "CaPd12", "space_group": "P6/mmm", "property": "optical response and colour of a metal", "method": {"name": "r²SCAN", "program": "dft", "known_error": "In our tests on 21 metals, its reflectance near 633 nm missed the measured one by 4 percentage points in the median, but by 19 to 28 in copper, TiN and AuAl₂, and in an earlier test by 38 in VN."}, "notes": ["The spectrum is that of independent particles, without local fields or spin–orbit coupling. The free electrons' damping isn't calculated, but taken as 0.1 eV. The transitions between bands are smeared by 0.1 eV, and their lifetimes, which would smooth peaks and dips, are left out.", "A reflectance is a flat surface's at normal incidence, and the colour is that of its mirror reflection in daylight. They and ε are means over polarisations. The film is free-standing and has that mean ε, and the sunlight is AM1.5G. The sphere is far smaller than the wavelength, and a value for a range is a mean over photon energy.", "The lowest plasmon is taken as the first energy at which ε₁ rises through zero with an ε₂ under 2, or under 5 if that zero is sharp. The strongest peak of energy loss can lie far higher."], "structure": {"cell": {"a": 5.242, "c": 8.987}, "sites": [["Ca", "1a", 0, 0, 0], ["Pd", "2c", "1/3", "2/3", 0], ["Pd", "2d", "1/3", "2/3", 0.5], ["Pd", "2e", 0, 0, 0.3556], ["Pd", "6i", 0.5, 0, 0.2486]], "relaxed_in": "r²SCAN", "starting_structure": "a calculated one from the Open Quantum Materials Database"}, "values": {"unscreened_plasma_energy_of_free_electrons_eV": 4.13, "polarisation_of_plasmon_and_onset": "none, as they are those of the mean ε", "lowest_plasmon_eV": 7.73, "interband_onset_eV": null, "reflectance_percent": {"450 nm": 57, "550 nm": 59, "633 nm": 63, "650 nm": 65}, "permittivity_at_633_nm": {"ε1": -9.0, "ε2": 18}, "interband_ε2": {"0.5 eV": 81, "0.75 eV": 52, "1 eV": 40, "1.25 eV": 34, "1.5 eV": 27, "2 eV": 17, "3 eV": 12, "5 eV": 4.6}, "plasmonic_quality_−ε1/ε2_at_633_nm": 0.51, "colour_CIELAB": {"L*": 82, "a*": 1, "b*": 2, "C*": 2}, "sunlight_absorbed_by_an_opaque_piece_percent": 33, "daylight_through_a_10_nm_film_percent": 25, "width_of_hyperbolic_range_eV": 0.0, "absorption_of_a_small_sphere_in_water_um2_per_um3": {"400 to 700 nm": 17, "700 to 1350 nm": 4.2}, "mean_interband_ε2_from_800_to_2500_nm": 43}, "ground_state": {"method": "r²SCAN", "program": "dft", "energy_above_hull_meV_per_atom": 95, "magnetic_order": "none"}, "notes_on_the_results": {"notes": ["With the transitions between bands, the lowest plasmon lies at 7.73 eV, where the mean ε₁ rises through zero and ε₂, with the free electrons' part, is 1.8. By axis, the lowest plasmons are: 7.79 eV across c and 7.30 eV along c.", "The mean ε₂ of the transitions between bands is already over 1 at 0.3 eV, the lowest energy that is looked at, so no onset is given. A clear window, in which it stays under 1 just above the plasmon, is looked for only where the plasmon lies under 5 eV.", "At 633 nm, depending on the polarisation, it reflects 64% across c and 62% along c, a contrast of 3 points by the unrounded values.", "The absorption of a small sphere of it in water has no strong, clear peak between 0.5 and 5 eV, but rises to 116 μm² per μm³ by 5 eV. The sphere's plasmon needs ε₁ near −3.5 and a small ε₂.", "From 7.31 eV to 7.79 eV, ε₁ is negative for one polarisation and positive for another. But to count as hyperbolic it has to be larger in size than ε₂ in both, and no such range is 0.05 eV wide. Within that stretch it comes nearest at 7.39 eV, where ε is −0.16 + 1.8i across c and 0.14 + 1.7i along c."]}, "run_times": {"this_property": ["r²SCAN single point with independent-particle optics (13 atoms, 405 k-points, 245 bands, k·p interpolation between the k-points): 3.6 min on 4 vCPUs (Intel Xeon)."]}}